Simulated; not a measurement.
{"material": "Pt on 4H-SiC(000-1)", "family": "contacts to silicon carbide", "design": {"semiconductor": "4H-SiC", "face": "(000-1)", "contact": "Pt"}, "name": "Pt on 4H-SiC(000-1)", "semiconductor": "4H-SiC", "semiconductor_face": "(000-1)", "contact": "Pt", "contact_structure": "fcc", "contact_space_group": "Fm-3m", "spin": "none, so any magnetic order is left out", "terminating_element": null, "segregated_element": null, "method": "Periodic cells of alternating semiconductor and contact, each with two interfaces and its own orientation of the contact, which takes the strain. The learned potential PET-MAD chose each cell's endings and arrangement. Our DFT code then relaxed all but the semiconductor's middle in r²SCAN (PAW, 480 eV). A barrier joins r²SCAN's Fermi level to the bulk's HSE06 band edges through the electrostatic potential in that middle, with spin–orbit coupling in the valence edge. It is the named face's, and the interface energy is the mean of that face's and the opposite one's. The interface energy is against the bulk semiconductor and the strained contact, whose strain energy is the learned potential's, at the chemical potentials given, and against the pure element for any added atoms. A relaxation has settled once its forces are under 0.12 eV/Å and the next step promises under 0.03 eV, or once they are under 0.35 eV/Å and two steps have gained under 0.03 eV.", "check_against_measurements": {"summary": "This method failed its comparison with measurements on such contacts. Against 8 published barriers of cleanly laid or reacted contacts on bare 6H-SiC, it was 0.39 eV off (root mean square), and 0.18 eV too high on average. Seven more, on oxygen-covered 3C-SiC, were 0.71 eV too low. Over all 15, the difference between two contacts was 0.51 eV off, which is worse than the 0.41 eV of predicting none, and had the right sign in only 12 of 23 pairs that differ by 0.2 eV or more. Most compounds, and interface energies, are unchecked. The calculated gaps are 0.11 to 0.14 eV under the measured ones in Hara's thesis (Kyoto University). So these values are this method's, and aren't known to be a real contact's.", "properties": {}}, "notes": ["on this polar face the barrier is rough, as the potential's slope in the semiconductor's middle is followed in a straight line to the face", "every interface is clean and at 0 K; the search lets the outer 3 to 4 Å of each crystal mix, which for a reactive metal can take up most or all of the contact, as that may be only 11 Å thick", "the search is short and can miss the lowest arrangement, and the barriers have no image lowering or band bending", "the k-mesh is shifted to leave out the zone's centre, so states at a band's very edge aren't sampled; a negative barrier means that the Fermi level lies in the band, and its size is rough", "VASP supplied the band edges' small steps from the k-mesh to the true extrema, and the spin–orbit shift", "the search could add or remove outer atoms, so the element that meets the contact needn't be the one that usually ends this face"], "caution": "Some of these results are doubtful; see the notes after them.", "electron_barrier_eV": 0.85, "hole_barrier_eV": 2.28, "hse06_band_gap_eV": 3.14, "interface_energy_J_per_m2": -1.74, "values_are": "means over the cells", "cells_without_a_result": 0, "barrier_standard_error_eV": 0.27, "barrier_standard_error_is": "from the 0.27 eV by which such a contact's cells usually scatter", "chemical_potentials_against_the_elements_eV": {"Si": -0.36, "C": -0.36, "Pt": 0.0}, "cells": [{"contact_face": "(111)", "contact_strains_percent": [-4.4, -4.4], "area_angstrom2": 24.6, "formula": "C27Pt21Si33", "electron_barrier_eV": 0.85, "hole_barrier_eV": 2.28, "interface_energy_J_per_m2": -1.74, "rough_electron_barrier_at_the_opposite_face_eV": 1.98, "k_mesh": [6, 6, 1], "largest_force_eV_per_angstrom": 0.074, "relaxation_settled": true, "thickest_mixed_layer_angstrom": 3.1, "contact_atoms": 21, "contact_atoms_over_3.6_angstrom_from_the_semiconductors": 4, "structure_from_the_learned_potential": {"lattice_angstrom": [[4.614, 2.664, 0.0], [-4.614, 2.664, 0.0], [-2.311, -0.402, 39.278]], "species": ["Si", "Pt", "Pt", "Pt", "Si", "Pt", "Pt", "Pt", "Si", "Si", "Si", "C", "C", "C", "Si", "Si", "Si", "C", "C", "C", "Si", "Si", "Si", "C", "C", "C", "Si", "Si", "Si", "C", "C", "C", "Si", "Si", "Si", "C", "C", "C", "Si", "Si", "Si", "C", "C", "C", "Si", "Si", "Si", "C", "C", "C", "Si", "Si", "Si", "C", "C", "C", "Si", "Si", "Si", "C", "C", "C", "Si", "Si", "Si", "Pt", "Pt", "Pt", "Si", "Pt", "Pt", "Pt", "Pt", "Pt", "Pt", "Pt", "Pt", "Pt", "Pt", "Pt", "Pt"], "cartesian_positions_angstrom": [[-3.077, 3.563, -15.84], [-0.436, 2.022, -15.182], [3.487, 2.043, -15.188], [1.544, 3.962, -15.181], [-0.002, 3.557, -13.273], [-0.0, 0.511, -12.716], [1.975, 2.414, -12.715], [-1.978, 2.416, -12.712], [0.012, 0.044, -10.418], [1.571, 2.639, -10.417], [-1.575, 2.654, -10.416], [0.002, 3.555, -9.837], [3.078, 3.554, -9.738], [-3.074, 3.554, -9.715], [-0.0, 3.556, -7.912], [3.076, 3.556, -7.868], [-3.076, 3.556, -7.855], [-0.002, 1.788, -7.247], [1.53, 4.438, -7.247], [-1.53, 4.441, -7.247], [-0.001, 1.784, -5.356], [1.534, 4.439, -5.356], [-1.533, 4.441, -5.356], [1.538, 0.89, -4.722], [-1.538, 0.89, -4.72], [-0.0, 3.554, -4.714], [1.538, 0.888, -2.832], [-1.538, 0.888, -2.832], [0.0, 3.552, -2.832], [-1.538, 2.664, -2.209], [0.0, 0.0, -2.209], [1.538, 2.664, -2.209], [-1.538, 2.664, -0.315], [0.0, 0.0, -0.315], [1.538, 2.664, -0.315], [1.538, 0.888, 0.315], [-1.538, 0.888, 0.315], [0.0, 3.552, 0.315], [1.538, 0.888, 2.203], [-1.538, 0.888, 2.203], [0.0, 3.552, 2.203], [0.0, 1.776, 2.826], [1.538, 4.44, 2.826], [-1.538, 4.44, 2.826], [0.0, 1.776, 4.718], [1.538, 4.44, 4.718], [-1.538, 4.439, 4.717], [1.538, 0.888, 5.355], [-1.538, 0.886, 5.354], [0.0, 3.551, 5.355], [-0.002, 3.549, 7.234], [-3.076, 3.549, 7.234], [-1.539, 0.884, 7.233], [1.534, 2.662, 7.871], [-4.613, 2.662, 7.871], [-1.539, 2.657, 7.871], [-1.538, 2.656, 9.754], [-4.609, 2.663, 9.754], [1.534, 2.662, 9.754], [-1.538, 0.884, 10.393], [0.0, 3.547, 10.394], [-3.076, 3.548, 10.394], [-0.317, 3.732, 12.24], [-2.757, 3.732, 12.24], [3.072, 3.184, 12.242], [-4.29, 2.839, 13.783], [1.216, 2.848, 13.793], [-1.546, 2.29, 13.79], [3.077, 1.781, 14.896], [0.019, 1.788, 16.352], [0.048, 4.458, 16.6], [2.303, 3.143, 16.611], [-2.298, 3.089, 16.611], [-3.04, 1.858, 19.078], [-0.729, 0.531, 18.998], [-0.728, 3.181, 19.042], [1.581, 1.85, 19.049], [0.016, 4.474, 21.516], [2.3, 3.148, 21.516], [-2.298, 3.153, 21.58], [0.012, 1.83, 21.488]]}, "structure_relaxed_in_r2scan": {"lattice_angstrom": [[4.614, 2.664, 0.0], [-4.614, 2.664, 0.0], [-2.384, -0.446, 39.293]], "species": ["Si", "Pt", "Pt", "Pt", "Si", "Pt", "Pt", "Pt", "Si", "Si", "Si", "C", "C", "C", "Si", "Si", "Si", "C", "C", "C", "Si", "Si", "Si", "C", "C", "C", "Si", "Si", "Si", "C", "C", "C", "Si", "Si", "Si", "C", "C", "C", "Si", "Si", "Si", "C", "C", "C", "Si", "Si", "Si", "C", "C", "C", "Si", "Si", "Si", "C", "C", "C", "Si", "Si", "Si", "C", "C", "C", "Si", "Si", "Si", "Pt", "Pt", "Pt", "Si", "Pt", "Pt", "Pt", "Pt", "Pt", "Pt", "Pt", "Pt", "Pt", "Pt", "Pt", "Pt"], "cartesian_positions_angstrom": [[-3.113, 3.532, -15.765], [-0.455, 1.988, -15.154], [3.488, 2.002, -15.191], [1.538, 3.924, -15.172], [-0.001, 3.562, -13.242], [0.003, 0.501, -12.699], [1.969, 2.421, -12.709], [-1.982, 2.436, -12.709], [0.01, 0.038, -10.407], [1.566, 2.638, -10.411], [-1.574, 2.656, -10.408], [0.0, 3.552, -9.834], [3.076, 3.554, -9.741], [-3.076, 3.553, -9.71], [-0.0, 3.552, -7.906], [3.075, 3.553, -7.863], [-3.076, 3.553, -7.851], [-0.002, 1.784, -7.243], [1.532, 4.435, -7.243], [-1.53, 4.438, -7.243], [-0.001, 1.781, -5.353], [1.534, 4.436, -5.353], [-1.533, 4.439, -5.353], [1.538, 0.888, -4.72], [-1.538, 0.888, -4.717], [-0.0, 3.552, -4.711], [1.538, 0.888, -2.832], [-1.538, 0.888, -2.832], [0.0, 3.552, -2.832], [-1.538, 2.664, -2.209], [0.0, 0.0, -2.209], [1.538, 2.664, -2.209], [-1.538, 2.664, -0.315], [0.0, 0.0, -0.315], [1.538, 2.664, -0.315], [1.538, 0.888, 0.315], [-1.538, 0.888, 0.315], [0.0, 3.552, 0.315], [1.538, 0.888, 2.203], [-1.538, 0.888, 2.203], [0.0, 3.552, 2.203], [0.0, 1.776, 2.826], [1.538, 4.44, 2.826], [-1.538, 4.44, 2.826], [-0.0, 1.78, 4.716], [1.538, 4.443, 4.716], [-1.538, 4.443, 4.715], [1.538, 0.892, 5.352], [-1.538, 0.892, 5.352], [-0.0, 3.556, 5.352], [-0.002, 3.559, 7.234], [-3.076, 3.56, 7.234], [-1.539, 0.895, 7.234], [1.535, 2.673, 7.865], [-4.612, 2.673, 7.863], [-1.539, 2.67, 7.864], [-1.54, 2.671, 9.753], [-4.612, 2.677, 9.751], [1.533, 2.678, 9.754], [-1.539, 0.898, 10.386], [-0.004, 3.565, 10.386], [-3.076, 3.564, 10.39], [-0.319, 3.754, 12.235], [-2.771, 3.753, 12.24], [3.08, 3.198, 12.236], [-4.307, 2.856, 13.798], [1.228, 2.868, 13.768], [-1.554, 2.332, 13.764], [3.068, 1.796, 14.899], [-0.072, 1.761, 16.402], [-0.034, 4.436, 16.656], [2.205, 3.115, 16.614], [-2.373, 3.071, 16.593], [-2.633, 1.788, 19.115], [-0.325, 0.462, 19.082], [-0.32, 3.098, 19.046], [1.995, 1.779, 19.107], [-0.27, 4.471, 21.536], [2.03, 3.138, 21.574], [-2.579, 3.136, 21.61], [-0.262, 1.825, 21.578]]}}], "notes_on_the_results": {"notes": ["the chemical potentials given are in the middle of the range that the two crystals allow; the search could add or remove atoms at those, as if from a reservoir, and the interface energy includes what that gained; had the two crystals been their only source, with pure elements left over, the same cells would give about −1.0 J/m², or less if those elements reacted in turn", "in its cell the two crystals have mixed, so the interface isn't abrupt: the barrier there is that of the mixed layer found, and not of the contact's own crystal and face, and the interface energy includes the heat of that reaction, as far as this thin cell and short search let it go", "in cell 1 the thin contact has sheared, changed its structure or lost its order, as most atoms in its middle have left its crystal's sites, and the interface energy includes what that gained"]}, "run_times": ["structure search with the learned potential PET-MAD, 7 runs (81 to 215 atoms): 496 to 963 s each on 16 vCPUs (AMD EPYC, Intel Xeon).", "r²SCAN relaxation in our DFT code (81 atoms): 118 s on 16 vCPUs (AMD EPYC).", "r²SCAN single point in our DFT code (81 atoms): 263 s on 16 vCPUs (AMD EPYC)."]}